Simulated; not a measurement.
{"formula": "La2Zn15Ga2", "space_group": "R-3m", "property": "plasma frequency and Fermi velocity", "method": {"name": "r²SCAN", "program": "The DFT code and BoltzTraP2 26.3.1", "known_error": "In our tests on 28 metals, its plasma frequencies missed the measured ones by 13% in the median and were mostly too high, most of all in the magnets Fe and FeSn, at 1.7 and 2.6 times the measured."}, "notes": ["BoltzTraP2 interpolated the bands from 3984 irreducible k-points. The sums over the Fermi surface are at 300 K, without spin–orbit coupling. The plasma frequency is Drude's, unscreened. All electrons are taken to have one mean free path λ, which isn't calculated. Correlations that make electrons heavier are left out."], "structure": {"cell": {"a": 9.096, "c": 13.084}, "sites": [["La", "6c", 0, 0, 0.335], ["Zn", "9d", 0.5, 0, 0.5], ["Zn", "18f", 0.2977, 0, 0], ["Zn", "18h", 0.1622, 0.8378, 0.4898], ["Ga", "6c", 0, 0, 0.0976]], "relaxed_in": "r²SCAN", "starting_structure": "a calculated one from the Alexandria database"}, "values": {"plasma_frequency_eV": 4.29, "rms_fermi_velocity_1e5_m_per_s": 7.41, "resistivity_times_mean_free_path_1e-16_ohm_m2": 20.8, "lowest_plasma_frequency_eV": 4.04, "highest_plasma_frequency_eV": 4.77, "resistivity_times_mean_free_path_along_best_axis_1e-16_ohm_m2": 17.7, "resistivity_times_mean_free_path_along_worst_axis_1e-16_ohm_m2": 22.8}, "ground_state": {"method": "r²SCAN", "program": "dft", "energy_above_hull_meV_per_atom": 41, "magnetic_order": "none"}, "notes_on_the_results": {"notes": ["The plasma frequency is 4.04 eV in the ab plane and 4.77 along c, with a root mean square of 4.29. On their own k-mesh, these sums have 0.21 states per eV and atom at the Fermi level.", "The resistivity times λ is 22.8 × 10⁻¹⁶ Ω m² in the ab plane and 17.7 along c, with a harmonic mean of 20.8."]}, "run_times": {"this_property": ["r²SCAN single point with band energies, 12 runs (19 atoms, 175 k-points): from 10 s (bands at 35 k-points) to 4.7 min (bands at 1,353 k-points) on 16 vCPUs, summing to 17 min.", "BoltzTraP2, band interpolation and Boltzmann transport, 5 runs (19 atoms, 6 bands): from 4 s (35 irreducible k-points) to 13 s (1,353 irreducible k-points) on 4 vCPUs (Intel Xeon), summing to 36 s.", "BoltzTraP2, band interpolation and Boltzmann transport (19 atoms, 6 bands, 3,984 irreducible k-points): 86 s on 32 vCPUs (AMD EPYC).", "Together these used 5.2 vCPU-hours."]}}